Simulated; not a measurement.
{"formula": "Y4Ga2O9", "space_group": "P2_1/c", "property": "Bader charges", "method": {"name": "r²SCAN, with Bader's analysis of the density", "program": "our DFT code", "known_error": "In our tests on over 100 crystals, our DFT code's and VASP's mean charges of an element differed by 0.01 e in the median, and by about 0.3 e at most, in perchlorates, where our DFT code's match a calculation with all the electrons."}, "notes": ["Sites are numbered by element in the order of the structure's list, and are given only where an element's atoms differ by 0.05 e or more.", "A Bader charge is not an oxidation state: in a salt it's usually smaller, and in an alloy it also counts how the atoms share the space.", "Our own script averages the atoms' charges, and gives any maximum of the density on a bond between two like atoms of a non-metal or metalloid to those atoms.", "The remaining notes are on the crystal's structure and ground state.", "The gap in r²SCAN is typically 20 to 30% too narrow, by our tests."], "caution": "The crystal's structure or ground state is in some doubt; see the notes after the results.", "structure": {"cell": {"a": 7.379, "b": 10.587, "c": 11.321, "beta": 108.04}, "sites": [["Y", "4e", 0.0202, 0.102, 0.301], ["Y", "4e", 0.1624, 0.6188, 0.5848], ["Y", "4e", 0.3418, 0.1265, 0.9392], ["Y", "4e", 0.4791, 0.6158, 0.2198], ["Ga", "4e", 0.2091, 0.1725, 0.6244], ["Ga", "4e", 0.3431, 0.6694, 0.8923], ["O", "4e", 0.068, 0.2352, 0.4749], ["O", "4e", 0.0785, 0.5083, 0.3942], ["O", "4e", 0.2084, 0.744, 0.2517], ["O", "4e", 0.2118, 0.0051, 0.6529], ["O", "4e", 0.2328, 0.2438, 0.2716], ["O", "4e", 0.3041, 0.5064, 0.8405], ["O", "4e", 0.3675, 0.7346, 0.0456], ["O", "4e", 0.4315, 0.2559, 0.1123], ["O", "4e", 0.4358, 0.5068, 0.6082]], "relaxed_in": "r²SCAN", "starting_structure": "a calculated one from the Materials Project"}, "values": {"mean_charges_e": {"Y": 2.26, "Ga": 1.9, "O": -1.43}, "charges_of_unlike_sites_e": {"O1": -1.41, "O2": -1.48, "O3": -1.42, "O4": -1.4, "O5": -1.43, "O6": -1.41, "O7": -1.41, "O8": -1.4, "O9": -1.47}, "mean_basin_volumes_Å3": {"Y": 12.7, "Ga": 9.6, "O": 15.6}}, "ground_state": {"method": "r²SCAN", "program": "our DFT code", "energy_above_hull_meV_per_atom": 29, "magnetic_order": "none"}, "notes_on_the_results": {"notes": ["The remaining notes are on the crystal's structure and ground state.", "Learned potentials relaxed some other structures of this formula and put them higher, and DFT didn't calculate them, so one may still be lower."]}, "run_times": {"this_property": ["Our DFT code, r²SCAN single point with Bader charges (60 atoms, 48 k-points): 70 s on 16 vCPUs (AMD EPYC)."]}}